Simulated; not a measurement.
{"formula": "C14H10ClN3Pd", "space_group": "C2/c", "property": "refractive index and optical absorption", "method": {"name": "r²SCAN+rVV10 by independent particles, moved to HSE06's gap, without excitons, local fields, phonons or spin–orbit coupling", "program": "dft", "known_error": "In our tests on three crystals of molecules or rare-gas atoms the refractive index was 6 to 9% too high, partly because their relaxed cells are denser than the measured ones."}, "notes": ["If this gap lies between the filled and the empty d levels of Pd, excitations within that shell can absorb light far below it.", "The onsets rest on HSE06's gap, which is too narrow in such crystals, and leave out excitons, which lower a real edge and so take back much of that error, or reverse it. In our two tests, that gap lay 0.3 and 0.4 eV above the measured edge of absorption.", "Coordinates of k are in the reciprocal axes of the conventional cell.", "The remaining notes are on the crystal's structure and ground state.", "In a crystal of molecules, the gap in r²SCAN+rVV10 was typically 35 to 45% narrower than by G₀W₀ in our tests."], "structure": {"cell": {"a": 10.613, "b": 13.351, "c": 8.635, "beta": 100.84}, "sites": [["Pd", "4e", 0, 0.0791, 0.25], ["C", "8f", 0.0501, 0.2183, 0.707], ["C", "8f", 0.0799, 0.1172, 0.682], ["C", "8f", 0.1657, 0.0552, 0.6126], ["C", "8f", 0.1626, 0.4801, 0.5244], ["C", "8f", 0.1833, 0.4179, 0.0078], ["C", "8f", 0.2196, 0.1117, 0.0697], ["C", "8f", 0.2379, 0.4113, 0.4638], ["N", "4e", 0, 0.9384, 0.25], ["N", "8f", 0.1463, 0.0462, 0.1287], ["H", "8f", 0.0954, 0.2834, 0.6675], ["H", "8f", 0.0883, 0.4547, 0.5856], ["H", "8f", 0.1268, 0.3622, 0.0556], ["H", "8f", 0.1979, 0.1898, 0.0865], ["H", "8f", 0.2224, 0.3316, 0.4724], ["Cl", "4e", 0, 0.2539, 0.25]], "relaxed_in": "r²SCAN+rVV10", "starting_structure": "a measured one from the Crystallography Open Database"}, "values": {"refractive_index_at_long_wavelengths": 2.05, "electronic_permittivity": 4.19, "refractive_index_at_589_nm": 2.23, "refractive_index_at_589_nm_by_polarisation": {"at 41° from c": 1.64, "along b": 2.27, "at 30° from a": 2.67}, "birefringence_at_long_wavelengths": 0.734, "birefringence_at_589_nm": 1.03, "abbe_number": null, "onset_of_direct_absorption_at_1_per_μm_eV": 2.68, "onset_above_band_gap_eV": 0.03, "onset_of_direct_absorption_at_10_per_μm_eV": 2.71, "direct_absorption_at_589_nm_per_μm": 0, "efficiency_of_an_ideal_solar_cell_0.5_μm_thick_by_direct_absorption_percent": 8.9}, "ground_state": {"method": "r²SCAN+rVV10", "program": "dft", "energy_above_hull_meV_per_atom": 236, "magnetic_order": "none"}, "notes_on_the_results": {"notes": ["Every transition is moved up by 0.58 eV, which makes the least direct gap 2.68 eV, as in HSE06. The band gap in HSE06 is 2.65 eV, and without phonons nothing is absorbed between the two.", "The transition across r²SCAN+rVV10's least direct gap, at the zone-boundary point k = (0.5, 0.5, 0), is weak: its Kane energy 2|p|²/m is 0.44 eV, as a mean over polarisations. That is summed over the 2 transitions within about 0.03 eV of the lowest. The first transition at that point whose mean Kane energy is 1 eV or more lies 1.19 eV higher. But absorption is strong just above that gap, so the transition across the least direct gap doesn't describe the edge.", "Some polarisation reaches 1 per μm at 2.68 eV, and at 3.18 eV all of them do, a spread of 0.50 eV. The first polarisation lies at 35° from a and the last at 40° from c, 83° apart.", "Up to 10 eV, the mean ε₂, smoothed by 0.1 eV, has 6 peaks, of which the lowest in energy and the most prominent are 3.5 at 3.1 eV, 6.3 at 4.1 eV, 3.7 at 5.8 eV and 4.9 at 6.7 eV.", "The mean index rises by 0.2972 from 656 to 486 nm, for an Abbe number of 4.2, which doesn't count, since the crystal absorbs at or near those wavelengths.", "Sunlight (AM1.5G) offers 4.5 mA/cm² above the band gap of 2.65 eV, of which a film 500 nm thick on a mirror, with no reflection at its front, absorbs 4.1. With only the radiative loss of a perfect absorber with that gap, a film's efficiency would be 8.9%."]}, "run_times": {"this_property": ["HSE06 single point with band energies (58 atoms, 3×3×3 k-mesh, bands at 7 k-points): 59 s on 32 vCPUs (Intel Xeon).", "r²SCAN+rVV10 single point with independent-particle optics (58 atoms, 36 k-points, 18-point k-mesh for the optics, 259 bands, k·p interpolation between the k-points): 2.0 min on 16 vCPUs (Intel Xeon).", "r²SCAN+rVV10 single point with independent-particle optics (58 atoms, 36 k-points, 1 k-point for the optics, 86 empty bands): 50 s on 16 vCPUs (Intel Xeon).", "Together these used 76 vCPU-minutes."]}}